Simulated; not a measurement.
{"formula": "Cs5TcO4Cl2", "space_group": "Amm2", "property": "magnetic ground state among collinear orders", "method": {"name": "r²SCAN+rVV10", "program": "dft", "known_error": "On insulators without a U in our tests, it told rightly whether a magnet has a net moment or is an antiferromagnet in 124 of 135, missed measured ordered moments by 0.4 μB on average, and gave an order to 9 of 22 that really have none. Its competing phases and elements may have used any of our builds. Put on one zero, their energies agreed within 0.13 meV per atom in nine of ten, but about one magnetic run in fifty ended in another state."}, "notes": ["The moments are spins alone, and a site's is that within a sphere whose radius is about 0.4 of its atom's shortest bond. That holds only a third to three quarters of a 4d or 5d ion's spin.", "A label such as O1 counts that element's sites, in the structure's order.", "Without a U, the gap in r²SCAN+rVV10 of a compound with moments on an open d shell can be several times too narrow."], "caution": "Some of these results are doubtful; see the notes after them.", "structure": {"cell": {"a": 9.205, "b": 10.589, "c": 7.094}, "sites": [["Cs", "2a", 0, 0, 0], ["Cs", "8f", 0.2949, 0.1825, 0.368], ["Tc", "2b", 0.5, 0, 0.8707], ["O", "4c", 0.3387, 0, 0.0212], ["O", "4e", 0.5, 0.1354, 0.7062], ["Cl", "4d", 0, 0.1904, 0.6342]], "relaxed_in": "r²SCAN+rVV10", "starting_structure": "a calculated one from the Alexandria database"}, "values": {"magnetic_order": "antiferromagnetic", "kind_of_order_is_decided_in_this_method": false, "net_moment_μB_per_formula_unit": 0.0, "site_moments_μB": {"Tc": [0.89, -0.89], "O1": [0.1, -0.1], "O2": [0.12, -0.12]}, "list_of_orders": [{"order": "the ground state's order (spins opposed in half of the Tc–Tc pairs at 6.37 Å and none at 9.20 Å)", "energy_meV_per_magnetic_atom": -0.5}, {"order": "spins opposed in half of the Tc–Tc pairs at 6.37 Å and all at 9.20 Å", "energy_meV_per_magnetic_atom": -0.5}, {"order": "spins opposed in none of the Tc–Tc pairs at 6.37 Å and all at 9.20 Å", "energy_meV_per_magnetic_atom": 0.0}, {"order": "parallel spins", "energy_meV_per_magnetic_atom": 0}, {"order": "spins opposed in all of the Tc–Tc pairs at 6.37 Å and all at 9.20 Å", "energy_meV_per_magnetic_atom": 0.3}]}, "ground_state": {"method": "r²SCAN+rVV10", "program": "dft", "energy_above_hull_meV_per_atom": 80}, "notes_on_the_results": {"notes": ["By their coarse meshes of k-points, the list's energies can be several meV off.", "The lowest orders that were compared lie within 1 meV per magnetic atom of each other, so in this method the crystal would order only below about 10 K, if at all, unless other pairs of spins couple more strongly.", "The crystal's relaxation moved far from the starting structure.", "The magnetic order is undecided, since the lowest states are too close to rank with confidence. One of them has a net moment of 2.0 μB per formula unit, and the values are for another. Spins are opposed in half of the Tc–Tc pairs at 6.37 Å and in all at 7.09 Å. The spins form alternating (011) layers, 5.9 Å apart. With its spins parallel, the net moment is 2.00 μB per formula unit, which counts the spin outside the spheres too.", "This is the lowest state found from seven collinear starts. The list's distances and energies, per Tc, are from rougher runs with fewer k-points, on the structure relaxed from parallel spins. With the full k-points, and relaxed only where that promised a gain, this state lies 0.5 meV per Tc below parallel spins. Relaxing this order promised next to no gain, so its structure is the one to which the parallel start relaxed. The list leaves out further states, from +0.3 up."]}}